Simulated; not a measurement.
{"formula": "TaAu3Zn2", "space_group": "P4/mmm", "property": "optical response and colour of a metal", "method": {"name": "r²SCAN", "program": "dft", "known_error": "In our tests on 21 metals, its reflectance near 633 nm missed the measured one by 4 percentage points in the median, but by 19 to 28 in copper, TiN and AuAl₂, and in an earlier test by 38 in VN."}, "notes": ["The spectrum is that of independent particles, without local fields or spin–orbit coupling. The free electrons' damping isn't calculated, but taken as 0.1 eV. The transitions between bands are smeared by 0.1 eV, and their lifetimes, which would smooth peaks and dips, are left out.", "A reflectance is a flat surface's at normal incidence, and the colour is that of its mirror reflection in daylight. They and ε are means over polarisations. The film is free-standing and has that mean ε, and the sunlight is AM1.5G. The sphere is far smaller than the wavelength, and a value for a range is a mean over photon energy. The dip is the lowest clear local minimum from 390 to 750 nm, and its place is only rough.", "r²SCAN puts the filled d bands of Au too high, so any transitions from them begin too low, in a true metal by some tenths of an eV.", "The lowest plasmon is taken as the first energy at which ε₁ rises through zero with an ε₂ under 2, or under 5 if that zero is sharp. The strongest peak of energy loss can lie far higher. Over 8 eV ε₁ often grazes zero, so the plasmon can be many eV wide, and another zero could have counted. Its energy hasn't been tested against measurement."], "values": {"unscreened_plasma_energy_of_free_electrons_eV": 6.79, "least_unscreened_plasma_energy_over_polarisations_eV": 5.12, "polarisation_of_plasmon_and_onset": "across c", "lowest_plasmon_eV": 12.53, "interband_onset_eV": null, "reflectance_percent": {"450 nm": 46, "550 nm": 49, "633 nm": 63, "650 nm": 67}, "permittivity_at_633_nm": {"ε1": -7.6, "ε2": 9.7}, "dip_in_reflectance": {"wavelength_nm": 440, "reflectance_percent": 46}, "interband_ε2": {"0.5 eV": 93, "0.75 eV": 66, "1 eV": 41, "1.25 eV": 25, "1.5 eV": 14, "2 eV": 9.3, "3 eV": 15, "5 eV": 5.5}, "plasmonic_quality_−ε1/ε2_at_633_nm": 0.78, "colour_CIELAB": {"L*": 77, "a*": 6, "b*": 5, "C*": 8}, "sunlight_absorbed_by_an_opaque_piece_percent": 30, "daylight_through_a_10_nm_film_percent": 36, "width_of_hyperbolic_range_eV": 0.0, "absorption_of_a_small_sphere_in_water_um2_per_um3": {"400 to 700 nm": 20, "700 to 1350 nm": 2.9}, "mean_interband_ε2_from_800_to_2500_nm": 45}, "structure": {"cell": {"a": 2.976, "c": 10.98}, "sites": [["Ta", "1a", 0, 0, 0], ["Au", "1d", 0.5, 0.5, 0.5], ["Au", "2h", 0.5, 0.5, 0.1779], ["Zn", "2g", 0, 0, 0.3393]], "relaxed_in": "r²SCAN", "starting_structure": "a calculated one from the Alexandria database"}, "ground_state": {"method": "r²SCAN", "program": "dft", "energy_above_hull_meV_per_atom": 36, "magnetic_order": "none"}, "notes_on_the_results": {"notes": ["The free electrons' plasma energy is 6.79 eV (7.5 across c and 5.1 along c). The plasmon is given for light polarised across c, where the crystal conducts best. That polarisation's ε₁ first rises through zero at 2.78 eV, but with an ε₂ of 12 that is too damped to count as a plasmon. The lowest zero that is sharp, or has little loss, is the plasmon at 12.53 eV.", "Up to 8 eV, the mean ε₂ of the transitions between bands has local peaks of 92 at 0.5 eV and 16 at 3.2 eV. For light polarised across c, the ε₂ of the transitions between bands is already over 1 at 0.3 eV, the lowest energy that is looked at, so no onset is given. A clear window, in which it stays under 1 just above the plasmon, is looked for only where the plasmon lies under 5 eV.", "The absorption of a small sphere of it in water has no strong, clear peak between 0.5 and 5 eV, but rises to 92 μm² per μm³ by 5 eV. The sphere's plasmon needs ε₁ near −3.5 and a small ε₂.", "From 5.66 eV to 7.12 eV, ε₁ is negative for one polarisation and positive for another, and that is the widest of several such stretches. But to count as hyperbolic it has to be larger in size than ε₂ in both, and no such range is 0.05 eV wide. Within that stretch it comes nearest at 5.96 eV, where ε is −1.1 + 5.2i across c and 0.91 + 4.6i along c."]}, "run_times": {"this_property": ["r²SCAN single point with independent-particle optics (6 atoms, 600 k-points, 300-point k-mesh for the optics, 84 bands, k·p interpolation between the k-points): 45 s on 4 vCPUs (AMD EPYC)."]}}